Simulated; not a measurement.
{"formula": "Y2NiRu", "space_group": "P4/mmm", "property": "relaxed structure and formation energy", "method": {"name": "r²SCAN", "program": "dft", "known_error": "On magnetic metals in our tests, it missed measured formation enthalpies by 0.08 eV per atom and volumes by 2% on average. Its competing phases and elements may have used any of our builds. Put on one zero, their energies agreed within 0.13 meV per atom in nine of ten, but about one magnetic run in fifty ended in another state."}, "notes": ["A learned potential took the relaxation's first steps, and DFT finished it. No distortion of lower symmetry was looked for, except any that an order of spins or orbitals brings, so the crystal may be unstable against one.", "The hull is built from a list of measured and predicted phases of these elements, in the same method. Most of those were relaxed by a learned potential and then loosely by DFT, which in a few left the potential's cell as it was.", "In our tests the cohesive energies of 22 transition metals missed by 0.4 eV per atom on average, and a compound carries its elements' errors in proportion.", "The states at the Fermi level are averaged over about 0.1 eV.", "The formation energy is relative to hcp Y (ferromagnetic in r²SCAN, unlike the real metal; the moments lower that metal by about 40 meV per Y atom), ferromagnetic fcc Ni and hcp Ru."], "caution": "Some of these results are doubtful; see the notes after them.", "structure": {"cell": {"a": 4.776, "c": 3.412}, "sites": [["Y", "2e", 0, 0.5, 0.5], ["Ni", "1a", 0, 0, 0], ["Ru", "1c", 0.5, 0.5, 0]], "relaxed_in": "r²SCAN", "before_relaxation": {"source": "a calculated one from the Open Quantum Materials Database", "space_group": "P4/mmm", "cell": {"a": 4.799, "c": 3.423}, "sites": [["Y", "2e", 0, 0.5, 0.5], ["Ni", "1a", 0, 0, 0], ["Ru", "1c", 0.5, 0.5, 0]]}}, "values": {"formation_energy_eV_per_atom": -0.334, "energy_above_hull_meV_per_atom": 19, "cohesive_energy_eV_per_atom": 5.13, "band_gap_eV": 0.0, "states_at_fermi_level_per_eV_per_atom": 0.39, "unenhanced_sommerfeld_coefficient_mJ_per_K2_per_mol_of_atoms": 0.93, "density_g_per_cm3": 7.2, "volume_Å3_per_atom": 19.45, "magnetic_order": "antiferromagnetic", "kind_of_order_is_decided_in_this_method": true, "net_moment_μB_per_formula_unit": 0.0, "dimensions_of_bonding": 3, "is_polar": false, "nearest_neighbours_Å": {"Y–Ni": 2.93, "Y–Ru": 2.93}, "neighbours": {"Y": "4 Ni at 2.93 Å, 4 Ru at 2.93 Å and 6 Y (4 at 3.38 and 2 at 3.41 Å)", "Ni": "8 Y at 2.93 Å and 4 Ru at 3.38 Å", "Ru": "8 Y at 2.93 Å, 4 Ni at 3.38 Å and 2 Ru at 3.41 Å"}, "shortest_distances_of_other_pairs_Å": {"Ni–Ni": 3.41}, "lowest_mixture_of_other_formulas": [{"formula": "YNi", "space_group": "Pnma", "share_of_atoms": 0.429, "formation_energy_eV_per_atom": -0.374, "structure_is_from": "the Materials Project"}, {"formula": "Y3Ru2", "space_group": "I4/mmm", "share_of_atoms": 0.357, "formation_energy_eV_per_atom": -0.331, "structure_is_by_analogy": true}, {"formula": "Y2NiRu3", "space_group": "R-3m", "share_of_atoms": 0.214, "formation_energy_eV_per_atom": -0.343, "structure_is_from": "the Materials Project"}], "energy_above_that_mixture_meV_per_atom": 18}, "notes_on_the_results": {"notes": ["The crystal lies 19 meV per atom above another structure of this formula, one from OQMD in space group P4/mmm too but with its atoms arranged differently. That structure has a formation energy of −0.353 eV per atom and 19.4 Å³ per atom, and is listed with 4 atoms in its primitive cell. On its own mesh of k-points, that structure's gap is zero in r²SCAN.", "DFT often gives a metal weak moments that the real one lacks, so this one's may not be real."]}, "run_times": {"relaxation_and_ground_state": ["The learned potential PET-OMat, first guess at the structure, which DFT may not use (4 atoms): 12 s on 4 vCPUs (AMD EPYC).", "r²SCAN single point, 7 runs: from 6 s (4 atoms, 432 k-points, light settings) to 18 s (8 atoms, 216 k-points, spin-polarised, light settings) on 4 vCPUs (Intel Xeon), summing to 96 s.", "r²SCAN single point, 2 runs (spin-polarised): 28 s (8 atoms, 1,372 k-points) and 51 s (16 atoms, 128 k-points, light settings) on 16 vCPUs (Intel Xeon).", "r²SCAN relaxation (4 atoms, 504 k-points, spin-polarised, 4 steps): 18 s on 4 vCPUs (Intel Xeon).", "r²SCAN relaxation, 3 runs (spin-polarised): from 8 s (4 atoms, 2,600 k-points, 4 steps) to 38 s (4 atoms, 2,744 k-points, 5 steps) on 16 vCPUs, summing to 64 s.", "r²SCAN single point, 2 runs (8 atoms, 216 k-points, spin-polarised, light settings): 25 to 44 s each on 4 vCPUs (Intel Xeon).", "r²SCAN single point with band energies (8 atoms, 1,372 k-points, bands at 157 k-points, spin-polarised): 44 s on 16 vCPUs (Intel Xeon).", "Together these used 63 vCPU-minutes."]}}